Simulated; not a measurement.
{"formula": "Pd4CuAl", "space_group": "C2/m", "property": "plasma frequency and Fermi velocity", "method": {"name": "r²SCAN", "program": "The DFT code and BoltzTraP2 26.3.1", "known_error": "In our tests on 28 metals, its plasma frequencies missed the measured ones by 13% in the median and were mostly too high, most of all in the magnets Fe and FeSn, at 1.7 and 2.6 times the measured."}, "notes": ["BoltzTraP2 interpolated the bands from 713 irreducible k-points. The sums over the Fermi surface are at 300 K, without spin–orbit coupling. The plasma frequency is Drude's, unscreened. All electrons are taken to have one mean free path λ, which isn't calculated. Correlations that make electrons heavier are left out."], "values": {"plasma_frequency_eV": 6.08, "rms_fermi_velocity_1e5_m_per_s": 7.92, "resistivity_times_mean_free_path_1e-16_ohm_m2": 10.7, "lowest_plasma_frequency_eV": 5.6, "highest_plasma_frequency_eV": 6.61, "resistivity_times_mean_free_path_along_best_axis_1e-16_ohm_m2": 8.99, "resistivity_times_mean_free_path_along_worst_axis_1e-16_ohm_m2": 12.8}, "structure": {"cell": {"a": 10.619, "b": 2.88, "c": 5.714, "beta": 105.67}, "sites": [["Pd", "4i", 0.3464, 0, 0.1765], ["Pd", "4i", 0.3464, 0, 0.67], ["Cu", "2a", 0, 0, 0], ["Al", "2c", 0, 0, 0.5]], "relaxed_in": "r²SCAN", "starting_structure": "a calculated one from the Alexandria database"}, "ground_state": {"method": "r²SCAN", "program": "dft", "energy_above_hull_meV_per_atom": 8, "magnetic_order": "none"}, "notes_on_the_results": {"notes": ["The plasma frequency is 6.61 eV along b, 5.98 at 23° from the normal to the ab plane and 5.60 along [10−1], with a root mean square of 6.08. On their own k-mesh, these sums have 0.32 states per eV and atom at the Fermi level.", "The resistivity times λ is 8.99 × 10⁻¹⁶ Ω m² along b, 11.1 at 21° from the normal to the ab plane and 12.8 at 3° from [10−1], with a harmonic mean of 10.7.", "The remaining notes are on the crystal's structure and ground state.", "The crystal lies 8 meV per atom above another structure of this formula, one built by analogy with a form of Pd₄CuGa, in space group Cmmm."]}, "run_times": {"this_property": ["r²SCAN single point with band energies (6 atoms, 525 k-points, bands at 262 k-points): 26 s on 4 vCPUs (AMD EPYC).", "r²SCAN single point with band energies, 2 runs (6 atoms, 525 k-points): 12 s (bands at 713 k-points) and 13 s (bands at 320 k-points) on 16 vCPUs (AMD EPYC).", "BoltzTraP2, band interpolation and Boltzmann transport, 2 runs (6 atoms, 6 bands): 9 s (713 irreducible k-points) and 12 s (262 irreducible k-points) on 4 vCPUs (AMD EPYC).", "Together these used 9.8 vCPU-minutes."]}}